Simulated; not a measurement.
{"formula": "Ga4SnO7", "space_group": "Pmn2_1", "property": "point defect", "of": {"defect": "interstitial H"}, "method": {"name": "HSE06 supercell at one k-point, with the atoms held where r²SCAN left them after a search in PBEsol, and corrected for its size", "program": "VASP 6.6.1, with our DFT code for the band gap and the permittivities, and pydefect 0.10.1 for the correction", "known_error": "Hydrogen's levels were 0.09 eV from measured ones on average in eight semiconductors, though in wide gaps it came out deep where a shallow state is also seen."}, "notes": ["Charges from +1 to −1 were calculated, in a supercell of 96 atoms whose images lie 10.7 Å apart. There, at one mean-value k-point, away from Γ, VASP relaxed twelve defect structures with PBEsol, and then, with r²SCAN, the best at each charge that the defect held. A relaxation stops, often at its first step in the second functional, once it is predicted to gain under 4 meV more in the first or 8 meV in the second, and that gain is counted. One that runs out of steps may have up to 50 meV left. The size correction (after Kumagai and Oba) uses a static permittivity of 6.7 to 10.3 by axis.", "VASP then ran HSE06 on four of the defect's structures and on the perfect cell, with the atoms held. Those are the states that were stable in r²SCAN or might become so, and the hybrid hasn't tested any other charge. The valence-band top is the perfect cell's highest level, moved by r²SCAN's step from its k-point to the true top, and the gap of 3.9 eV is HSE06's by our DFT code. These values leave out spin–orbit coupling, which hardly changes the ground state's gap.", "Only its likeliest places were calculated, so a lower one may have been missed. Only the nearest neighbours are listed, so longer bonds may be left out.", "The remaining notes are on the crystal's structure and ground state.", "The gap in r²SCAN is typically 20 to 30% too narrow, by our tests."], "caution": "Some of these results are doubtful; see the notes after them.", "structure": {"cell": {"a": 12.953, "b": 5.329, "c": 5.065}, "sites": [["Ga", "4b", 0.1195, 0.1704, 0], ["Ga", "4b", 0.2441, 0.681, 0.0185], ["Sn", "2a", 0, 0.6689, 0.3467], ["O", "2a", 0, 0.329, 0.1061], ["O", "4b", 0.1188, 0.8344, 0.0965], ["O", "4b", 0.1425, 0.1784, 0.651], ["O", "4b", 0.2253, 0.3591, 0.1608]], "relaxed_in": "r²SCAN", "starting_structure": "a calculated one from the Alexandria database"}, "values": {"host_band_gap_eV": 3.9, "stable_charges": [1, -1], "transition_levels": [{"charges": "+1/-1", "above_valence_band_eV": 3.22, "below_conduction_band_eV": 0.68}]}, "ground_state": {"method": "r²SCAN", "program": "our DFT code", "energy_above_hull_meV_per_atom": 95, "magnetic_order": "none"}, "notes_on_the_results": {"notes": ["As the Fermi level rises through the gap, the defect's charge goes from +1 to −1. (+1/−1) lies 3.22 eV above the valence-band top and 0.68 eV below the conduction-band bottom. It takes more than one electron at once (negative U), and there the charge 0 lies 0.54 eV higher by a hydrogen-like estimate.", "Counting from the valence-band top, the study from r²SCAN's energies, in the same gap, has (+1/−1) at 3.05 eV.", "At a charge of +1, it has 1 O at 0.95 Å. At a charge of −1, it has 1 Ga at 1.68 Å and 1 Sn at 2.18 Å, and one O atom has moved 1.1 Å away from it.", "HSE06 often makes so wide a gap too narrow, by a few tenths of an eV or, in the widest, by over 2 eV, so levels may lie further from one edge or both than is given, and one just inside the true gap may be missed."]}, "run_times": {"this_property": ["Our DFT code, r²SCAN single point (24 atoms, 36 k-points): 19 s on 4 vCPUs (AMD EPYC).", "Our DFT code, HSE06 single point with band energies (24 atoms, 18 k-points, bands at 1 k-point): 94 s on 16 vCPUs (AMD EPYC).", "Our DFT code, r²SCAN single point with band energies (24 atoms, 64 k-points, bands at 4 k-points): 26 s on 4 vCPUs (AMD EPYC).", "Our DFT code, r²SCAN DFPT Γ-point phonons, permittivity and Born charges with their ground state (24 atoms, 36 k-points, further k-points of its own for the field's response): 2.2 min on 16 vCPUs (AMD EPYC).", "pydefect, finite-size charge corrections, 19 runs: 2 to 6 s each on 4 vCPUs, summing to 50 s.", "Its runs, timed or not, include those on the perfect crystal, and the semilocal search for the defect's structures."]}}